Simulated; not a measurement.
{"formula": "La2RuIr3P4", "space_group": "P-4m2", "property": "plasma frequency and Fermi velocity", "method": {"name": "r²SCAN", "program": "The DFT code and BoltzTraP2 26.3.1", "known_error": "In our tests on 28 metals, its plasma frequencies missed the measured ones by 13% in the median and were mostly too high, most of all in the magnets Fe and FeSn, at 1.7 and 2.6 times the measured."}, "notes": ["BoltzTraP2 interpolated the bands from 126 irreducible k-points. The sums over the Fermi surface are at 300 K, without spin–orbit coupling. The plasma frequency is Drude's, unscreened. All electrons are taken to have one mean free path λ, which isn't calculated. Correlations that make electrons heavier are left out."], "values": {"plasma_frequency_eV": 3.54, "rms_fermi_velocity_1e5_m_per_s": 4.62, "resistivity_times_mean_free_path_1e-16_ohm_m2": 19.2, "lowest_plasma_frequency_eV": 2.14, "highest_plasma_frequency_eV": 4.06, "resistivity_times_mean_free_path_along_best_axis_1e-16_ohm_m2": 14.6, "resistivity_times_mean_free_path_along_worst_axis_1e-16_ohm_m2": 52.4}, "structure": {"cell": {"a": 4.215, "c": 9.563}, "sites": [["La", "2g", 0, 0.5, 0.2603], ["Ru", "1a", 0, 0, 0], ["Ir", "1b", 0.5, 0.5, 0], ["Ir", "2g", 0, 0.5, 0.6111], ["P", "1c", 0.5, 0.5, 0.5], ["P", "1d", 0, 0, 0.5], ["P", "2g", 0, 0.5, 0.8692]], "relaxed_in": "r²SCAN", "starting_structure": "a calculated one from the Alexandria database"}, "ground_state": {"method": "r²SCAN", "program": "dft", "energy_above_hull_meV_per_atom": 0, "magnetic_order": "none"}, "notes_on_the_results": {"notes": ["The plasma frequency is 4.06 eV in the ab plane and 2.14 along c, with a root mean square of 3.54. On their own k-mesh, these sums have 0.38 states per eV and atom at the Fermi level.", "The resistivity times λ is 14.6 × 10⁻¹⁶ Ω m² in the ab plane and 52.4 along c, with a harmonic mean of 19.2."]}, "run_times": {"this_property": ["r²SCAN single point with band energies (10 atoms, 256 k-points, bands at 56 k-points): 20 s on 4 vCPUs (AMD EPYC).", "r²SCAN single point with band energies, 2 runs (10 atoms, 256 k-points): 12 s (bands at 126 k-points) and 26 s (bands at 320 k-points) on 16 vCPUs (AMD EPYC).", "BoltzTraP2, band interpolation and Boltzmann transport, 2 runs (10 atoms, 4 bands): 2 s (56 irreducible k-points) and 3 s (126 irreducible k-points) on 4 vCPUs (AMD EPYC).", "Together these used 12 vCPU-minutes."]}}